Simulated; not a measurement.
{"formula": "Y3Zn4Si2", "space_group": "C2/m", "property": "orbital make-up of the electronic states", "method": {"name": "r²SCAN, with Löwdin's projections of the states", "program": "our DFT code", "known_error": "In our tests on 61 crystals, our DFT code and VASP agreed within 0.05 eV on a centre and 1 point on a share nine times in ten, but another choice of orbitals often changes a share by 10 to 60% of itself, and typically moves a centre by 0.1 eV, or by 0.3 for an early metal's d and 0.7 for a metal's p."}, "notes": ["Our DFT code projects the states on free atoms' orbitals, made orthogonal by Löwdin's method, and our own script averages over energy, so counts and shares are approximate.", "A shell's centre is the mean energy of the middle 80% of its filled states, over all its element's atoms, and its marks are the means around their 10% and 90% points. Its count includes its share of the bonds, so a formally empty shell has one too.", "In our tests against measurement (in arXiv:1505.05245 and arXiv:2007.11150), r²SCAN put the d states of Zn and Cd 1.6 to 3.2 eV too high.", "Energies are from the Fermi level, and states are counted down to −17 eV. A shell may have gaps between its marks, so its centre is a mean and needn't be a level. Weight in a distant band can pull a mark far out, and the centre too.", "Densities of states are of both spins, and are converged to about 5%, except beside narrow peaks and in dips. Those at the Fermi level are averaged over about 0.1 eV, so beside a steep edge they take in its tail.", "The rest of the states lies in shells that aren't named, such as most elements' outer s, or in no orbital, as between the atoms. Most metals' empty p shells aren't projected on, so their neighbours' counts and shares take in part of that weight.", "The d shell of Y is wide enough to take in part of the neighbours' states, so its weight in the filled states and at the Fermi level can be too high."], "values": {"filled_shells": {"Y 4d": {"electrons_per_atom": 2.5, "centre_eV": -2.18, "lower_mark_eV": -6.7, "upper_mark_eV": -0.3}, "Zn 3d": {"electrons_per_atom": 9.9, "centre_eV": -7.49, "lower_mark_eV": -7.9, "upper_mark_eV": -7.0}, "Si 3p": {"electrons_per_atom": 3.6, "centre_eV": -2.66, "lower_mark_eV": -5.9, "upper_mark_eV": -1.2}}, "states_at_the_fermi_level_per_eV_per_atom": 0.4, "mean_states_per_eV_per_atom_in_ranges_from_the_fermi_level": {"−1.5 to 0 eV": 0.46, "−0.3 to 0 eV": 0.45, "0 to 0.3 eV": 0.41, "0 to 1.5 eV": 0.37}, "shares_at_the_fermi_level_percent": {"Y 4d": 68, "Si 3p": 7, "Zn 3d": 1, "the rest": 23}, "states_at_the_fermi_level_per_eV_per_atom_of_its_element": {"Y 4d": 0.81, "Zn 3d": 0.012, "Si 3p": 0.13}}, "structure": {"cell": {"a": 10.633, "b": 4.179, "c": 8.294, "beta": 107.03}, "sites": [["Y", "2a", 0, 0, 0], ["Y", "4i", 0.3261, 0, 0.3457], ["Zn", "4i", 0.0275, 0, 0.3644], ["Zn", "4i", 0.2587, 0, 0.9251], ["Si", "4i", 0.3898, 0, 0.7244]], "relaxed_in": "r²SCAN", "starting_structure": "a calculated one from the Alexandria database"}, "ground_state": {"method": "r²SCAN", "program": "our DFT code", "energy_above_hull_meV_per_atom": 12, "magnetic_order": "none"}, "notes_on_the_results": {"notes": ["Within 1.5 eV of the Fermi level the density of states, per eV and atom and averaged over about 0.1 eV, is highest (0.82) at the lower end of that range. Within 1.5 eV of the Fermi level it is lowest (0.25) at the upper end of that range."]}, "run_times": {"this_property": ["Our DFT code, r²SCAN single point with density of states (9 atoms, 405 k-points, 2,601-point k-mesh for the density of states): 37 s on 16 vCPUs (AMD EPYC)."]}}